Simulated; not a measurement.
{"formula": "Sr2MnN2", "space_group": "C2/m", "property": "magnetocrystalline anisotropy and orbital moments", "method": {"name": "r²SCAN with spin–orbit coupling, in the projected form, by second variation", "program": "dft", "known_error": "Our tests hardly cover such a crystal, and so don't give its error. r²SCAN has no unique form for spins that can tilt. On 60 random magnets with small cells, in the DFT code but with older PAW data and coarser k-meshes, the spin–orbit part in its multicollinear form, which we trust less, differed from the projected form's by a median of 21%, and had the other sign for 6. In the projected form, second variation came within 10% of self-consistent runs for 56 of the 58 of those that had both."}, "notes": ["The anisotropy is for 0 K, and includes the dipolar energy. We haven't tested the orbital moments against measurements.", "An element's sites are numbered as they come in the structure.", "The remaining notes are on the crystal's structure and ground state.", "r²SCAN can choose the wrong magnetic order, or give one to a crystal that really has none."], "caution": "Some of these results are doubtful; see the notes after them.", "structure": {"cell": {"a": 11.427, "b": 5.367, "c": 6.86, "beta": 120.07}, "sites": [["Sr", "4i", 0.0316, 0, 0.2722], ["Sr", "4i", 0.3195, 0, 0.8806], ["Mn", "4i", 0.3738, 0, 0.3729], ["N", "4i", 0.2, 0, 0.1443], ["N", "4i", 0.488, 0, 0.6957]], "relaxed_in": "r²SCAN", "starting_structure": "a calculated one from the Alexandria database"}, "values": {"anisotropy_constant_MJ_per_m3": 0.024, "anisotropy_energy_meV_per_magnetic_atom": 0.014, "easy_axis": "[−0.07 0 1]", "hard_axis": "[1 0 0.97]", "direction_is_clear_of_the_known_error": false, "orbital_moments_μB": {"spins along [−0.07 0 1]": {"Mn": 0.008, "N1": -0.001}, "spins along b": {"Mn": -0.016, "N1": -0.002}}}, "ground_state": {"method": "r²SCAN", "program": "dft", "energy_above_hull_meV_per_atom": 34, "magnetic_order": "antiferromagnetic"}, "notes_on_the_results": {"notes": ["In the calculated order, spins are opposed in all of the Mn–Mn pairs at 2.51 Å. The real crystal's pattern can be another.", "These values may be far off, even in sign, since it is an insulator whose Mn has 4 of one spin's d orbitals, and none of the other's, over 80% full.", "Spin–orbit coupling is added to the collinear state by second variation. In r²SCAN the spin moments within atomic spheres are Mn ±2.03, N1 ±0.04 μB. Without spin–orbit coupling, and on a rough k-mesh, the gap is about 0.7 eV.", "The easiest direction comes out as [−0.07 0 1]. Spins along b cost 0.0138 meV per magnetic atom more, and along [1 0 0.97], the hardest, 0.1252. The barrier between the first two is K = 0.0244 MJ/m³, to within about 0.0001 from the k-points and their smearing. K is less than semilocal functionals usually miss by in an insulator, so which direction is easier isn't settled.", "In meV per magnetic atom, the energy along b less that along [−0.07 0 1] is made of +0.0124 from spin–orbit coupling in second variation and +0.0014 from the dipolar fields between the atoms (without a sample's shape). Half the change in each element's spin–orbit energy is Sr −0.0136, Mn +0.0152, N +0.0064. That splits what two elements cause together equally between them, and would add up to the first part if second order were exact. Here the shares add up to +0.0081, which is far from it, so they are at best a rough guide to which element causes the anisotropy.", "Orbital moments are means over a site's atoms, projected on orthogonalised (Löwdin) atomic orbitals, in second variation, and positive where parallel to the atom's spin.", "The dipolar part is summed over the spin density of the run without spin–orbit coupling. It leaves out each atom's field on itself, taking an atom to be all the points that lie nearest to it. With touching spheres as the atoms, it would be −0.0035 meV per magnetic atom, in place of +0.0014.", "In its projected form, r²SCAN sees the spin density only along the direction that is being tested, so a tilt of the spins away from that direction has no exchange field.", "The finest k-mesh has 384 points, with a smearing of 0.05 eV. The directions are compared by their free energies at that smearing. The PAW data and the cutoff, of 561 eV, are the defaults of the DFT code.", "The remaining notes are on the crystal's structure and ground state.", "Without a U, the gap in r²SCAN of a compound with moments on an open d shell can be several times too narrow."]}, "run_times": {"this_property": ["r²SCAN single point (20 atoms, 48 k-points, spin-polarised): 30 s on 4 vCPUs (Intel Xeon).", "NumPy and SciPy, dipolar sum over the spin density: 15 s on 4 vCPUs (Intel Xeon).", "r²SCAN single point with force-theorem magnetic anisotropy, continued from the converged state, 2 runs (20 atoms, 48 k-points, spin-polarised): 1.8 min and 6.8 min (384-point k-mesh for the non-self-consistent bands) on 4 vCPUs (Intel Xeon).", "Together these used 38 vCPU-minutes."]}}